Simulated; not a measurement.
{"formula": "Mg4Ag15Al", "space_group": "P4/mmm", "property": "optical response and colour of a metal", "method": {"name": "r²SCAN", "program": "dft", "known_error": "In our tests on 21 metals, its reflectance near 633 nm missed the measured one by 4 percentage points in the median, but by 19 to 28 in copper, TiN and AuAl₂, and in an earlier test by 38 in VN."}, "notes": ["The spectrum is that of independent particles, without local fields or spin–orbit coupling. The free electrons' damping isn't calculated, but taken as 0.1 eV. The transitions between bands are smeared by 0.1 eV, and their lifetimes, which would smooth peaks and dips, are left out.", "A reflectance is a flat surface's at normal incidence, and the colour is that of its mirror reflection in daylight. They and ε are means over polarisations. The film is free-standing and has that mean ε, and the sunlight is AM1.5G. The sphere is far smaller than the wavelength, and a value for a range is a mean over photon energy. The dip is the lowest clear local minimum from 390 to 750 nm, and its place is only rough.", "r²SCAN puts the filled d bands of Ag too high, so any transitions from them begin too low, in a true metal by some tenths of an eV.", "The lowest plasmon is taken as the first energy at which ε₁ rises through zero with an ε₂ under 2, or under 5 if that zero is sharp. The strongest peak of energy loss can lie far higher."], "values": {"unscreened_plasma_energy_of_free_electrons_eV": 7.92, "least_unscreened_plasma_energy_over_polarisations_eV": 7.8, "polarisation_of_plasmon_and_onset": "none, as they are those of the mean ε", "lowest_plasmon_eV": 7.32, "interband_onset_eV": null, "reflectance_percent": {"450 nm": 56, "550 nm": 80, "633 nm": 95, "650 nm": 95}, "permittivity_at_633_nm": {"ε1": -15, "ε2": 1.8}, "dip_in_reflectance": {"wavelength_nm": 470, "reflectance_percent": 53}, "interband_ε2": {"0.5 eV": 41, "0.75 eV": 14, "1 eV": 5.2, "1.25 eV": 3.1, "1.5 eV": 1.7, "2 eV": 0.91, "3 eV": 6.2, "5 eV": 3.4}, "plasmonic_quality_−ε1/ε2_at_633_nm": 8.7, "colour_CIELAB": {"L*": 91, "a*": 8, "b*": 20, "C*": 21}, "sunlight_absorbed_by_an_opaque_piece_percent": 14, "daylight_through_a_10_nm_film_percent": 58, "width_of_hyperbolic_range_eV": 0.0, "absorption_of_a_small_sphere_in_water_um2_per_um3": {"400 to 700 nm": 28, "700 to 1350 nm": 0.56}, "mean_interband_ε2_from_800_to_2500_nm": 9.5}, "structure": {"cell": {"a": 4.106, "c": 20.533}, "sites": [["Mg", "2g", 0, 0, 0.1977], ["Mg", "2g", 0, 0, 0.3992], ["Ag", "1c", 0.5, 0.5, 0], ["Ag", "2e", 0, 0.5, 0.5], ["Ag", "2h", 0.5, 0.5, 0.1975], ["Ag", "2h", 0.5, 0.5, 0.3991], ["Ag", "4i", 0, 0.5, 0.0965], ["Ag", "4i", 0, 0.5, 0.2984], ["Al", "1a", 0, 0, 0]], "relaxed_in": "r²SCAN", "starting_structure": "a calculated one from the Alexandria database"}, "ground_state": {"method": "r²SCAN", "program": "dft", "energy_above_hull_meV_per_atom": 13, "magnetic_order": "none"}, "notes_on_the_results": {"notes": ["The free electrons' plasma energy is 7.92 eV (8.0 across c and 7.8 along c). With the transitions between bands, the lowest plasmon lies at 7.32 eV, where the mean ε₁ rises through zero and ε₂, with the free electrons' part, is 1.9. By axis, the lowest plasmons are: 7.33 eV across c and 7.31 eV along c.", "Up to 8 eV, the mean ε₂ of the transitions between bands has a local peak of 8.3 at 2.8 eV. It is already over 1 at 0.3 eV, the lowest energy that is looked at, so no onset is given. But it falls under 1 higher up. Counting only energies below 5 eV, it stays there longest from 1.88 eV, and that stretch ends at 2.08 eV. A clear window, in which it stays under 1 just above the plasmon, is looked for only where the plasmon lies under 5 eV.", "Between 0.5 and 5 eV, a small sphere of it in water absorbs with its most prominent peak at 2.41 eV, where its cross-section for each volume is 50 μm² per μm³ and ε is −5.3 + 4.5i for the polarisation that absorbs most. By 5 eV that cross-section has risen further, to 117. The sphere's plasmon needs ε₁ near −3.5 and a small ε₂."]}, "run_times": {"this_property": ["r²SCAN single point with independent-particle optics (20 atoms, 256 k-points, 128-point k-mesh for the optics, 273 bands, k·p interpolation between the k-points): 57 s on 16 vCPUs (AMD EPYC)."]}}